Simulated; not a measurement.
{"formula": "Mg2Co2In", "space_group": "P4/mbm", "property": "magnetocrystalline anisotropy and orbital moments", "method": {"name": "r²SCAN with spin–orbit coupling, by second variation with a local stand-in for r²SCAN's exchange–correlation kernel in the spins' response", "program": "dft", "known_error": "On insulators with first-row d³ or high-spin d⁵ ions in our tests, it missed the measured anisotropy by up to 0.35 meV per magnetic atom."}, "notes": ["Orbital moments are means over a site's atoms, within atomic spheres, in second variation, and positive where parallel to the atom's spin.", "The finest k-mesh has 432 points, with 185 empty bands and a smearing of 0.05 eV.", "The anisotropy is for 0 K, and includes the dipolar energy. We haven't tested the orbital moments against measurements.", "The remaining notes are on the crystal's structure and ground state.", "r²SCAN puts the magnetic metals Cr, Fe and Co too low in energy beside many of their compounds, so one that has been made can seem unstable, most of all where that element is among its competing phases.", "r²SCAN can choose the wrong magnetic order, or give one to a crystal that really has none."], "caution": "Some of these results are doubtful; see the notes after them.", "structure": {"cell": {"a": 6.392, "c": 4.132}, "sites": [["Mg", "4g", 0.1664, 0.6664, 0], ["Co", "4h", 0.3784, 0.8784, 0.5], ["In", "2b", 0, 0, 0.5]], "relaxed_in": "r²SCAN", "starting_structure": "a calculated one from the Alexandria database"}, "values": {"anisotropy_constant_MJ_per_m3": 0.9, "anisotropy_energy_meV_per_magnetic_atom": 0.24, "easy_axis": "c", "direction_is_clear_of_the_known_error": false, "orbital_moments_μB": {"spins along c": {"Co": 0.074}, "spins along a": {"Co": 0.07}}}, "ground_state": {"method": "r²SCAN", "program": "dft", "energy_above_hull_meV_per_atom": 160, "magnetic_order": "antiferromagnetic"}, "notes_on_the_results": {"notes": ["In the calculated order, spins are parallel out to 2.20 Å, and opposed in all of the Co–Co pairs at 3.59 Å and in all at 4.13 Å. The real crystal's pattern can be another.", "Spin–orbit coupling is added to the collinear state by second variation. In r²SCAN the spin moments within atomic spheres are Co ±1.50 μB. Without spin–orbit coupling, and on a rough k-mesh, the gap is about 0.1 eV.", "The easy axis comes out as c. Spins at right angles to it, along a, cost 0.236 meV per magnetic atom more, so K = 0.90 MJ/m³, to within about 0.01 from the k-points and their smearing. In our tests on insulators semilocal functionals have missed by as much as this K, so which direction is easiest is in some doubt.", "In meV per magnetic atom, the energy along a less that along c is made of +0.244 from spin–orbit coupling in second variation and −0.008 from the dipolar fields of every atom's moment, an anion's too (without a sample's shape). Half the change in each element's spin–orbit energy is Mg −0.002, Co +0.053, In +0.201. That splits what two elements cause together equally between them, and would add up to the first part if second order were exact.", "The DFT code's own check of how the spins respond is poor here, so second variation may be far off a self-consistent result.", "The remaining notes are on the crystal's structure and ground state.", "Calculated moments can open a gap as narrow as this crystal's in one that is really a metal, as r²SCAN's do in TaSe₂, though a real gap may also be wider."]}, "run_times": {"this_property": ["r²SCAN single point with force-theorem magnetic anisotropy (20 atoms, 54 k-points, spin-polarised): 2.7 min on 4 vCPUs (Intel Xeon).", "r²SCAN single point with force-theorem magnetic anisotropy (20 atoms, 54 k-points, 432-point k-mesh for the non-self-consistent bands, spin-polarised): 2.7 min on 16 vCPUs (Intel Xeon).", "pymatgen, Ewald sums of magnetic dipoles: 1 s on 4 vCPUs (AMD EPYC).", "Together these used 54 vCPU-minutes."]}}